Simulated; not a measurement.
{"formula": "Ta4CuB", "space_group": "P4/mcc", "property": "plasma frequency and Fermi velocity", "method": {"name": "r²SCAN", "program": "The DFT code and BoltzTraP2 26.3.1", "known_error": "In our tests on 28 metals, its plasma frequencies missed the measured ones by 13% in the median and were mostly too high, most of all in the magnets Fe and FeSn, at 1.7 and 2.6 times the measured."}, "notes": ["BoltzTraP2 interpolated the bands from 120 irreducible k-points. The sums over the Fermi surface are at 300 K, without spin–orbit coupling. The plasma frequency is Drude's, unscreened. All electrons are taken to have one mean free path λ, which isn't calculated. Correlations that make electrons heavier are left out."], "structure": {"cell": {"a": 6.005, "c": 4.9}, "sites": [["Ta", "8m", 0.1785, 0.3569, 0], ["Cu", "2a", 0, 0, 0.25], ["B", "2c", 0.5, 0.5, 0.25]], "relaxed_in": "r²SCAN", "starting_structure": "a calculated one from the Alexandria database"}, "values": {"plasma_frequency_eV": 3.58, "rms_fermi_velocity_1e5_m_per_s": 3.76, "resistivity_times_mean_free_path_1e-16_ohm_m2": 15.6, "lowest_plasma_frequency_eV": 2.74, "highest_plasma_frequency_eV": 4.84, "resistivity_times_mean_free_path_along_best_axis_1e-16_ohm_m2": 9.38, "resistivity_times_mean_free_path_along_worst_axis_1e-16_ohm_m2": 23.3}, "ground_state": {"method": "r²SCAN", "program": "dft", "energy_above_hull_meV_per_atom": 16, "magnetic_order": "none"}, "notes_on_the_results": {"notes": ["The plasma frequency is 2.74 eV in the ab plane and 4.84 along c, with a root mean square of 3.58. On their own k-mesh, these sums have 0.51 states per eV and atom at the Fermi level.", "The resistivity times λ is 23.3 × 10⁻¹⁶ Ω m² in the ab plane and 9.38 along c, with a harmonic mean of 15.6."]}, "run_times": {"this_property": ["r²SCAN single point with band energies (12 atoms, 250 k-points, bands at 58 k-points): 20 s on 4 vCPUs (AMD EPYC).", "r²SCAN single point with band energies, 2 runs (12 atoms, 250 k-points): 12 s (bands at 120 k-points) and 20 s (bands at 320 k-points) on 16 vCPUs (AMD EPYC).", "BoltzTraP2, band interpolation and Boltzmann transport, 2 runs (12 atoms, 8 bands): 4 s (58 irreducible k-points) and 4 s (120 irreducible k-points) on 4 vCPUs (AMD EPYC).", "Together these used 10 vCPU-minutes."]}}